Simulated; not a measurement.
{"formula": "CePaMoO6", "space_group": "P-31c", "property": "electric field gradients and quadrupole couplings", "method": {"name": "r²SCAN+U (U = 1 eV on Ce and 2.7 eV on Mo)", "program": "dft", "known_error": "In our tests on 74 crystals, none a known magnet or with a U, 83 quadrupole couplings lay typically 10% from the measured ones, but small ones can be far off, and in four salts with nearly degenerate d orbitals Fe's Mössbauer splittings were mostly 1.6 to 3 times too large."}, "notes": ["The gradients are for atoms at rest. Vzz is the tensor's principal value of largest size. A coupling is the size of eQVzz/h, for the isotope's tabulated quadrupole moment Q (Stone, IAEA, INDC(NDS)-0833, 2021).", "Spin–orbit coupling is left out, which can move the gradients at and beside Ce and Pa. In our tests it moved some heavy elements' by next to nothing, and Bi's in Bi₂Se₃ by over half.", "The gradients are those of the magnetic state, whose order, uneven filling of the orbitals or slight distortion can give a site a gradient or an asymmetry that the structure's symmetry forbids. Where it makes a site's atoms differ, the largest is given. An NQR line leaves out the hyperfine field of that order, which would split it.", "The remaining notes are on the crystal's structure and ground state.", "Few compounds of Pa have been made, so a missing competing phase is likelier than usual.", "The gap in r²SCAN+U may be too narrow, but a U on Mo or W can also open a gap in a crystal that is really a metal.", "r²SCAN+U can choose the wrong magnetic order, or give one to a crystal that really has none."], "structure": {"cell": {"a": 5.567, "c": 9.682}, "sites": [["Ce", "2b", 0, 0, 0], ["Pa", "2c", "1/3", "2/3", 0.25], ["Mo", "2d", "2/3", "1/3", 0.25], ["O", "12i", 0.0092, 0.3454, 0.6342]], "relaxed_in": "r²SCAN+U (U = 1 eV on Ce and 2.7 eV on Mo)", "starting_structure": "a calculated one from the Alexandria database"}, "values": {"sites": {"Ce": {"Vzz_1e21_V_per_m2": null}, "Pa": {"Vzz_1e21_V_per_m2": null}, "Mo": {"Vzz_1e21_V_per_m2": 0.95, "asymmetry": 0.0, "isotope": "95Mo", "quadrupole_coupling_size_MHz": 0.507, "highest_NQR_line_MHz": 0.152}, "O": {"Vzz_1e21_V_per_m2": 3.39, "asymmetry": 0.58, "Vzz_axis": "towards a neighbouring Mo", "isotope": "17O", "quadrupole_coupling_size_MHz": 2.1, "highest_NQR_line_MHz": 0.595}}}, "ground_state": {"method": "r²SCAN+U", "program": "dft", "energy_above_hull_meV_per_atom": 169, "magnetic_order": "ferromagnetic"}, "notes_on_the_results": {"notes": ["In 10²¹ V/m², Vzz comes out as +0.54 (asymmetry 0.00) at Ce and +40.8 (asymmetry 0.00) at Pa. That isn't given as a value, since the f shell may be partly filled, and this calculation can't be relied on for which of its orbitals are filled.", "By Löwdin's projections, O's p orbital along the axis of Vzz holds 1.57 electrons, and the two across it 1.64 each on average. These counts move charge from anions to cations, so they compare only between sites with like neighbours, and to about 0.03 electron. In our tests an imbalance of under 0.2 electron followed the gradient poorly."]}, "run_times": {"this_property": ["r²SCAN+U single point with electric field gradients (18 atoms, 192 k-points, spin-polarised): 65 s on 16 vCPUs (Intel Xeon).", "r²SCAN+U single point (18 atoms, 192 k-points, spin-polarised): 73 s on 16 vCPUs (Intel Xeon).", "Together these used 37 vCPU-minutes."]}}